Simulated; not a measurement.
{"formula": "Ni2Cu3", "space_group": "R-3m", "property": "relaxed structure and formation energy", "method": {"name": "r²SCAN", "program": "dft", "known_error": "On magnetic metals in our tests, it missed measured formation enthalpies by 0.08 eV per atom and volumes by 2% on average. Its competing phases and elements may have used any of our builds. Put on one zero, their energies agreed within 0.13 meV per atom in nine of ten, but about one magnetic run in fifty ended in another state."}, "notes": ["A learned potential took the relaxation's first steps, and DFT finished it. No distortion of lower symmetry was looked for, except any that an order of spins or orbitals brings, so the crystal may be unstable against one.", "The hull is built from a list of measured and predicted phases of these elements, in the same method. Most of those were relaxed by a learned potential and then loosely by DFT, which in a few left the potential's cell as it was.", "In our tests the cohesive energies of 22 transition metals missed by 0.4 eV per atom on average, and a compound carries its elements' errors in proportion.", "The states at the Fermi level are averaged over about 0.1 eV.", "A label such as Cu1 counts that element's sites, in the structure's order.", "The formation energy is relative to ferromagnetic fcc Ni and fcc Cu.", "r²SCAN can give a metal moments that are too large, or that the real one lacks, and can choose the wrong order."], "caution": "Some of these results are doubtful; see the notes after them.", "values": {"formation_energy_eV_per_atom": 0.025, "energy_above_hull_meV_per_atom": 25, "cohesive_energy_eV_per_atom": 4.17, "band_gap_eV": 0.0, "states_at_fermi_level_per_eV_per_atom": 0.85, "unenhanced_sommerfeld_coefficient_mJ_per_K2_per_mol_of_atoms": 2.0, "density_g_per_cm3": 9.27, "volume_Å3_per_atom": 11.04, "magnetic_order": "antiferromagnetic", "kind_of_order_is_decided_in_this_method": false, "net_moment_μB_per_formula_unit": 0.0, "dimensions_of_bonding": 3, "is_polar": false, "nearest_neighbours_Å": {"Ni–Ni": 2.43, "Cu–Cu": 2.49}, "neighbours": {"Ni": "9 Ni (3 at 2.43 and 6 at 2.49 Å) and 3 Cu at 2.51 Å [cuboctahedron]", "Cu1": "12 Cu (6 at 2.49 and 6 at 2.53 Å) [cuboctahedron]", "Cu2": "9 Cu (6 at 2.49 and 3 at 2.53 Å) and 3 Ni at 2.51 Å [cuboctahedron]"}, "lowest_mixture_of_other_formulas": [{"formula": "Cu", "share_of_atoms": 0.6}, {"formula": "Ni", "share_of_atoms": 0.4}], "energy_above_that_mixture_meV_per_atom": 25}, "structure": {"cell": {"a": 2.495, "c": 30.722}, "sites": [["Ni", "6c", 0, 0, 0.1986], ["Cu", "3a", 0, 0, 0], ["Cu", "6c", 0, 0, 0.4012]], "relaxed_in": "r²SCAN", "before_relaxation": {"source": "a calculated one from the Alexandria database", "space_group": "R-3m", "cell": {"a": 2.526, "c": 31.07}, "sites": [["Ni", "6c", 0, 0, 0.1989], ["Cu", "3a", 0, 0, 0], ["Cu", "6c", 0, 0, 0.4014]]}}, "notes_on_the_results": {"notes": ["Another structure of this formula, one from Alexandria in space group R-3m too, lies 4 meV per atom above the crystal, which counts as a tie, and has nearly the same volume.", "The magnetic order is undecided, since the lowest states are too close to rank with confidence."]}, "run_times": {"relaxation_and_ground_state": ["The learned potential PET-OMat, first guess at the structure, which DFT may not use (5 atoms): 6 s on 4 vCPUs (Intel Xeon).", "r²SCAN single point, 8 runs: from 8 s (5 atoms, 1,024 k-points, light settings) to 26 s (5 atoms, 1,600 k-points, spin-polarised) on 4 vCPUs (AMD EPYC), summing to 2.3 min.", "r²SCAN single point, 6 runs (spin-polarised): from 18 s (10 atoms, 512 k-points, light settings) to 49 s (20 atoms, 400 k-points, light settings) on 16 vCPUs, summing to 3.5 min.", "r²SCAN relaxation, 2 runs (5 atoms, spin-polarised, 5 steps): 11 s (675 k-points) and 16 s (1,600 k-points) on 16 vCPUs (AMD EPYC).", "r²SCAN single point, 2 runs (10 atoms, 512 k-points, spin-polarised, light settings): 27 to 31 s each on 16 vCPUs (AMD EPYC).", "r²SCAN single point with band energies (10 atoms, 800 k-points, bands at 266 k-points, spin-polarised): 39 s on 16 vCPUs (AMD EPYC).", "Together these used 98 vCPU-minutes."]}}